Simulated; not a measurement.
{"formula": "ZrGaGe", "space_group": "Cmcm", "property": "plasma frequency and Fermi velocity", "method": {"name": "r²SCAN", "program": "The DFT code and BoltzTraP2 26.3.1", "known_error": "In our tests on 28 metals, its plasma frequencies missed the measured ones by 13% in the median and were mostly too high, most of all in the magnets Fe and FeSn, at 1.7 and 2.6 times the measured."}, "notes": ["BoltzTraP2 interpolated the bands from 791 irreducible k-points. The sums over the Fermi surface are at 300 K, without spin–orbit coupling. The plasma frequency is Drude's, unscreened. All electrons are taken to have one mean free path λ, which isn't calculated. Correlations that make electrons heavier are left out."], "values": {"plasma_frequency_eV": 4.85, "rms_fermi_velocity_1e5_m_per_s": 6.45, "resistivity_times_mean_free_path_1e-16_ohm_m2": 14.5, "lowest_plasma_frequency_eV": 3.85, "highest_plasma_frequency_eV": 5.3, "resistivity_times_mean_free_path_along_best_axis_1e-16_ohm_m2": 11.5, "resistivity_times_mean_free_path_along_worst_axis_1e-16_ohm_m2": 20.5}, "structure": {"cell": {"a": 3.845, "b": 14.893, "c": 3.809}, "sites": [["Zr", "4c", 0, 0.0966, 0.25], ["Ga", "4c", 0, 0.7518, 0.25], ["Ge", "4c", 0, 0.434, 0.25]], "relaxed_in": "r²SCAN", "starting_structure": "a calculated one from the Alexandria database"}, "ground_state": {"method": "r²SCAN", "program": "dft", "energy_above_hull_meV_per_atom": 35, "magnetic_order": "none"}, "notes_on_the_results": {"notes": ["The plasma frequency is 5.30 eV along c, 5.26 along a and 3.85 along b, with a root mean square of 4.85. On their own k-mesh, these sums have 0.39 states per eV and atom at the Fermi level.", "The resistivity times λ is 11.5 × 10⁻¹⁶ Ω m² along c, 14.0 along a and 20.5 along b, with a harmonic mean of 14.5."]}, "run_times": {"this_property": ["r²SCAN single point with band energies (6 atoms, 400 k-points, bands at 132 k-points): 21 s on 4 vCPUs (AMD EPYC).", "r²SCAN single point with band energies, 4 runs (6 atoms, 400 k-points): from 8 s (bands at 308 k-points) to 12 s (bands at 791 k-points) on 16 vCPUs (AMD EPYC), summing to 39 s.", "BoltzTraP2, band interpolation and Boltzmann transport, 3 runs (6 atoms, 4 bands): from 8 s (132 irreducible k-points) to 9 s (791 irreducible k-points) on 4 vCPUs (AMD EPYC), summing to 26 s.", "Together these used 14 vCPU-minutes."]}}